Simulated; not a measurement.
{"formula": "SrHClF2", "space_group": "P2_1/m", "property": "relaxed structure and formation energy", "method": {"name": "r²SCAN", "program": "dft", "known_error": "On oxides and halides in our tests, it missed measured formation enthalpies by 0.07 eV per atom and volumes by 1% on average. Its competing phases and elements may have used any of our builds. Put on one zero, their energies agreed within 0.13 meV per atom in nine of ten, but about one magnetic run in fifty ended in another state."}, "notes": ["A learned potential took the relaxation's first steps, and DFT finished it. No distortion of lower symmetry was looked for, except any that an order of spins or orbitals brings, so the crystal may be unstable against one.", "The hull is built from a list of measured and predicted phases of these elements, in the same method. Most of those were relaxed by a learned potential and then loosely by DFT, which in a few left the potential's cell as it was.", "The formation energy leaves out zero-point energy, which matters with so much hydrogen.", "A label such as F1 counts that element's sites, in the structure's order.", "Our list of phases has no other structure of this formula, so none was compared.", "The gap of a halide in r²SCAN is typically 25 to 35% too narrow, by our tests."], "structure": {"cell": {"a": 5.181, "b": 4.126, "c": 7.17, "beta": 102.4}, "sites": [["Sr", "2e", 0.1719, 0.25, 0.2458], ["H", "2e", 0.3705, 0.25, 0.868], ["Cl", "2e", 0.7322, 0.25, 0.4406], ["F", "2e", 0.1161, 0.25, 0.8879], ["F", "2e", 0.568, 0.25, 0.8716]], "relaxed_in": "r²SCAN", "before_relaxation": {"source": "a calculated one from the Alexandria database", "space_group": "P2_1/m", "cell": {"a": 5.202, "b": 4.179, "c": 7.292, "beta": 101.36}, "sites": [["Sr", "2e", 0.1799, 0.25, 0.249], ["H", "2e", 0.3608, 0.25, 0.866], ["Cl", "2e", 0.7361, 0.25, 0.4447], ["F", "2e", 0.1218, 0.25, 0.8889], ["F", "2e", 0.565, 0.25, 0.8633]]}}, "values": {"formation_energy_eV_per_atom": -2.832, "energy_above_hull_meV_per_atom": 0, "cohesive_energy_eV_per_atom": 4.27, "band_gap_eV": 6.29, "gap_is_direct": true, "least_direct_gap_eV": 6.29, "density_g_per_cm3": 3.6, "volume_Å3_per_atom": 14.97, "magnetic_order": "none", "dimensions_of_bonding": 3, "is_polar": false, "nearest_neighbours_Å": {"H–F": 1.02, "Sr–F": 2.52, "Sr–Cl": 2.92}, "neighbours": {"Sr": "5 F (1 at 2.52, 2 at 2.61 and 2 at 2.70 Å) and 4 Cl (1 at 2.92, 1 at 2.94 and 2 at 3.01 Å)", "H": "1 F at 1.02 Å, facing 1 F at 1.36 Å (F–H···F 173°)", "Cl": "4 Sr (1 at 2.92, 1 at 2.94 and 2 at 3.01 Å)", "F1": "1 H at 1.36 Å (bonded to another atom) and 3 Sr (1 at 2.52 and 2 at 2.61 Å)", "F2": "1 H at 1.02 Å and 2 Sr at 2.70 Å (Sr–F–Sr 100°)"}, "lowest_mixture_of_other_formulas": [{"formula": "SrClF", "space_group": "P4/nmm", "share_of_atoms": 0.514, "formation_energy_eV_per_atom": -3.609, "structure_is_from": "the Materials Project"}, {"formula": "SrH6F8", "space_group": "P-62c", "share_of_atoms": 0.429, "formation_energy_eV_per_atom": -2.197, "structure_is_from": "OQMD"}, {"formula": "HCl", "space_group": "Cmc2_1", "share_of_atoms": 0.057, "formation_energy_eV_per_atom": -0.585, "structure_is_from": "the Materials Project"}], "energy_above_that_mixture_meV_per_atom": -1}, "notes_on_the_results": {"notes": ["Through its 4 Cl and 5 F, Sr shares faces with 2 Sr, edges with 6 Sr, and corners with 2 Sr.", "The formation energy is relative to fcc Sr (ferromagnetic in r²SCAN, unlike the real metal; the moments lower that metal by about 8 meV per Sr atom), H₂ molecules, Cl₂ molecules and F₂ molecules.", "The relaxed crystal is itself among the listed phases, one from Alexandria.", "No moments survive from a start with parallel spins.", "The band gap is direct, at Γ. The valence bands are as high at the zone-boundary point k = (0, 0, 0.5), to within 0.01 eV. Here k is in the reciprocal axes of the conventional cell."]}, "run_times": {"relaxation_and_ground_state": ["The learned potential PET-MAD, first guess at the structure, which DFT may not use (10 atoms): 15 s on 4 vCPUs (AMD EPYC).", "r²SCAN single point, 2 runs (10 atoms): 11 s (252 k-points) and 17 s (60 k-points, spin-polarised) on 4 vCPUs (Intel Xeon).", "r²SCAN relaxation (10 atoms, 60 k-points, 7 steps): 12 s on 4 vCPUs (Intel Xeon).", "r²SCAN single point with band energies, 2 runs (10 atoms, 60 k-points): 6 s (bands at 10 k-points) and 9 s (bands at 127 k-points) on 4 vCPUs (Intel Xeon).", "Together these used 4.7 vCPU-minutes."]}}